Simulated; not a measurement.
{"formula": "LaCu5", "space_group": "P6/mmm", "property": "orbital make-up of the electronic states", "method": {"name": "r²SCAN, with Löwdin's projections of the states", "program": "our DFT code", "known_error": "In our tests on 61 crystals, our DFT code and VASP agreed within 0.05 eV on a centre and 1 point on a share nine times in ten, but another choice of orbitals often changes a share by 10 to 60% of itself, and typically moves a centre by 0.1 eV, or by 0.3 for an early metal's d and 0.7 for a metal's p."}, "notes": ["Our DFT code projects the states on free atoms' orbitals, made orthogonal by Löwdin's method, and our own script averages over energy, so counts and shares are approximate.", "A shell's centre is the mean energy of the middle 80% of its filled states, over all its element's atoms, and its marks are the means around their 10% and 90% points. Its count includes its share of the bonds, so a formally empty shell has one too.", "Energies are from the Fermi level, and states are counted down to −12 eV, or −17 for La 5d. A shell may have gaps between its marks, so its centre is a mean and needn't be a level. Weight in a distant band can pull a mark far out, and the centre too.", "Densities of states are of both spins, and are converged to about 5%, except beside narrow peaks and in dips. Those at the Fermi level are averaged over about 0.1 eV, so beside a steep edge they take in its tail.", "The d shell of La is wide enough to take in part of the neighbours' states, so its weight in the filled states and at the Fermi level can be too high.", "The f shell of La is empty in the free atom, so its count is mixed in from other states, and its weight in the filled states and at the Fermi level depends much on the projection."], "caution": "Some of these results are doubtful; see the notes after them.", "structure": {"cell": {"a": 5.146, "c": 4.067}, "sites": [["La", "1a", 0, 0, 0], ["Cu", "2c", "1/3", "2/3", 0], ["Cu", "3g", 0.5, 0, 0.5]], "relaxed_in": "r²SCAN", "starting_structure": "a calculated one from the Materials Project"}, "values": {"filled_shells": {"La 5d": {"electrons_per_atom": 2.5, "centre_eV": -2.81, "lower_mark_eV": -5.6, "upper_mark_eV": -0.3}, "La 4f": {"electrons_per_atom": 0.2, "centre_eV": -2.55, "lower_mark_eV": -4.4, "upper_mark_eV": -0.3}, "Cu 3d": {"electrons_per_atom": 9.7, "centre_eV": -3.22, "lower_mark_eV": -4.3, "upper_mark_eV": -2.2}}, "states_at_the_fermi_level_per_eV_per_atom": 0.61, "mean_states_per_eV_per_atom_in_ranges_from_the_fermi_level": {"−1.5 to 0 eV": 0.38, "−0.3 to 0 eV": 0.47, "0 to 0.3 eV": 0.78, "0 to 1.5 eV": 0.54}, "shares_at_the_fermi_level_percent": {"La 5d": 36, "Cu 3d": 21, "La 4f": 2, "the rest": 40}, "states_at_the_fermi_level_per_eV_per_atom_of_its_element": {"La 5d": 1.35, "La 4f": 0.091, "Cu 3d": 0.16}}, "ground_state": {"method": "r²SCAN", "program": "our DFT code", "energy_above_hull_meV_per_atom": 0, "magnetic_order": "none"}, "notes_on_the_results": {"notes": ["Within 1.5 eV of the Fermi level the density of states, per eV and atom and averaged over about 0.1 eV, is highest (0.79) at +0.15 eV. It stays above half of that from −0.53 to +1.08 eV. Within 1.5 eV of the Fermi level it is lowest (0.28) at −1.45 eV.", "The rest of the states lies in shells that aren't named, such as most elements' outer s, or in no orbital, as between the atoms. At the Fermi level it is so large that the named shells are a poor description. Most metals' empty p shells aren't projected on, so their neighbours' counts and shares take in part of that weight.", "The remaining notes are on the crystal's structure and ground state.", "Learned potentials relaxed some other structures of this formula and put them higher, and DFT didn't calculate them, so one may still be lower."]}, "run_times": {"this_property": ["Our DFT code, r²SCAN single point with density of states (6 atoms, 576 k-points, 3,600-point k-mesh for the density of states): 19 s on 4 vCPUs (AMD EPYC)."]}}